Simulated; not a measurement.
{"formula": "YScRhCu", "space_group": "F-43m", "property": "relaxed structure and formation energy", "method": {"name": "r²SCAN", "program": "dft", "known_error": "On alloys and other crystals with few anions or none in our tests, it missed measured formation enthalpies by 0.05 eV per atom and volumes by 1.5% on average. Its competing phases and elements may have used any of our builds. Put on one zero, their energies agreed within 0.13 meV per atom in nine of ten, but about one magnetic run in fifty ended in another state."}, "notes": ["A learned potential took the relaxation's first steps, and DFT finished it. No distortion of lower symmetry was looked for, except any that an order of spins or orbitals brings, so the crystal may be unstable against one.", "The hull is built from a list of measured and predicted phases of these elements, in the same method. Most of those were relaxed by a learned potential and then loosely by DFT, which in a few left the potential's cell as it was.", "In our tests the cohesive energies of 22 transition metals missed by 0.4 eV per atom on average, and a compound carries its elements' errors in proportion.", "The states at the Fermi level are averaged over about 0.1 eV.", "Our list of phases has no other structure of this formula, so none was compared."], "structure": {"cell": {"a": 6.676}, "sites": [["Y", "4a", 0, 0, 0], ["Sc", "4b", 0.5, 0.5, 0.5], ["Rh", "4c", 0.25, 0.25, 0.25], ["Cu", "4d", 0.75, 0.75, 0.75]], "relaxed_in": "r²SCAN", "before_relaxation": {"source": "a calculated one from the Alexandria database", "space_group": "F-43m", "cell": {"a": 6.728}, "sites": [["Y", "4a", 0, 0, 0], ["Sc", "4b", 0.5, 0.5, 0.5], ["Rh", "4c", 0.25, 0.25, 0.25], ["Cu", "4d", 0.75, 0.75, 0.75]]}}, "values": {"formation_energy_eV_per_atom": -0.569, "energy_above_hull_meV_per_atom": 89, "cohesive_energy_eV_per_atom": 4.94, "band_gap_eV": 0.0, "states_at_fermi_level_per_eV_per_atom": 0.61, "unenhanced_sommerfeld_coefficient_mJ_per_K2_per_mol_of_atoms": 1.45, "density_g_per_cm3": 6.7, "volume_Å3_per_atom": 18.6, "magnetic_order": "none", "dimensions_of_bonding": 3, "is_polar": false, "nearest_neighbours_Å": {"Sc–Rh": 2.89, "Y–Cu": 2.89, "Y–Rh": 2.89}, "neighbours": {"Y": "4 Rh at 2.89 Å, 4 Cu at 2.89 Å and 6 Sc at 3.34 Å", "Sc": "4 Rh at 2.89 Å, 4 Cu at 2.89 Å and 6 Y at 3.34 Å", "Rh": "4 Y at 2.89 Å, 4 Sc at 2.89 Å and 6 Cu at 3.34 Å", "Cu": "4 Y at 2.89 Å, 4 Sc at 2.89 Å and 6 Rh at 3.34 Å"}, "lowest_mixture_of_other_formulas": [{"formula": "YCu", "space_group": "Pnma", "share_of_atoms": 0.5, "formation_energy_eV_per_atom": -0.242, "structure_is_from": "the Materials Project"}, {"formula": "ScRh", "space_group": "Pm-3m", "share_of_atoms": 0.5, "formation_energy_eV_per_atom": -1.075, "structure_is_from": "the Materials Project"}], "energy_above_that_mixture_meV_per_atom": 89}, "notes_on_the_results": {"notes": ["The formation energy is relative to hcp Y (ferromagnetic in r²SCAN, unlike the real metal; the moments lower that metal by about 40 meV per Y atom), hcp Sc (ferromagnetic in r²SCAN, unlike the real metal; the moments lower that metal by about 40 meV per Sc atom), fcc Rh and fcc Cu.", "No lower state came from starting with parallel or opposed spins."]}, "run_times": {"relaxation_and_ground_state": ["The learned potential PET-MAD, first guess at the structure, which DFT may not use (4 atoms): 11 s on 4 vCPUs (Intel Xeon).", "r²SCAN single point, 13 runs: from 4 s (4 atoms, 432 k-points, light settings) to 32 s (8 atoms, 256 k-points, spin-polarised, light settings) on 4 vCPUs, summing to 2.1 min.", "r²SCAN relaxation, 2 runs (4 atoms, 4 steps): 8 s (8×8×8 k-mesh) and 10 s (14×14×14 k-mesh) on 4 vCPUs (AMD EPYC).", "r²SCAN single point with band energies (4 atoms, 9×9×9 k-mesh, bands at 108 k-points): 8 s on 4 vCPUs (AMD EPYC).", "Together these used 11 vCPU-minutes."]}}